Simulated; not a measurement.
{"formula": "LaFeIn2", "space_group": "Cmcm", "property": "altermagnetism and spin splitting", "method": {"name": "r²SCAN", "program": "dft", "known_error": "Its classing of a given order agreed with a second analysis for all 137 antiferromagnets in our tests, so it is as sure as the calculated order and structure."}, "notes": ["These values belong to the calculated collinear order, which may well not be the real one, and another order would have others.", "The remaining notes are on the crystal's structure and ground state.", "r²SCAN puts the magnetic metals Cr, Fe and Co too low in energy beside many of their compounds, so one that has been made can seem unstable, most of all where that element is among its competing phases.", "r²SCAN can give a metal moments that are too large, or that the real one lacks, and can choose the wrong order."], "structure": {"cell": {"a": 4.434, "b": 11.384, "c": 7.614}, "sites": [["La", "4c", 0, 0.0655, 0.25], ["Fe", "4c", 0, 0.79, 0.25], ["In", "8f", 0, 0.352, 0.0524]], "relaxed_in": "r²SCAN", "starting_structure": "a guess, made by putting other elements into a known structure and scaling its cell"}, "values": {"is_altermagnet": false, "largest_spin_moment_within_a_sphere_μB": 2.88}, "ground_state": {"method": "r²SCAN", "program": "dft", "energy_above_hull_meV_per_atom": 241, "magnetic_order": "antiferromagnetic"}, "notes_on_the_results": {"notes": ["In the calculated order, spins are parallel out to 4.50 Å, and opposed in all of the Fe–Fe pairs at 6.11 Å and in all at 7.55 Å. The real crystal's pattern can be another.", "It isn't an altermagnet, since a translation takes one spin's atoms to the other's, which makes the two spins' bands the same at every k-point. None of the orders that were searched is one."]}}